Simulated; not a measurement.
{"formula": "Ru2MnGa", "space_group": "Fm-3m", "property": "cell", "units": {"volume": "Å³ per atom", "a": "Å"}, "notes": ["A calculated cell leaves out zero-point and thermal expansion, unless its method names them.", "The starting structure is a calculated one from the Materials Cloud three-dimensional crystals database, as copied in the data set Massive Atomic Diversity, with 4 atoms in the primitive cell.", "Each ground state has the lowest of a few collinear magnetic orders, which needn't be the real crystal's.", "A method without structure_from relaxed the crystal itself. Its time sums all of its runs on this crystal, with any search of magnetic orders. A method with structure_from starts from that ground state, whose runs its time leaves out, and so does one with relaxed_again_from, which then relaxes the crystal by its own method. Runs on elements and free atoms, which many crystals share, are mostly left out too. Machines differ, so like runs' times can differ severalfold. K-points are counted before symmetry."], "calculated": {"learned potentials": [{"method": "MACE-MPA-0 (a learned potential that was trained on PBE), at its own relaxed structure and not DFT's", "program": "UPET 0.3.1; MACE 0.3.16; ASE 3.30", "calculation": "a look by learned potentials", "values": {"volume": 13.7}, "vCPU_hours": 0.3, "longest_run": "The learned potentials MACE-MPA-0, PET-MAD, PET-OMat and PET-OMATPES, relaxation in each (12 atoms): 30 s on 4 vCPUs (AMD EPYC)", "time_is_shared_with": ["PET-OMATPES", "PET-OMat"]}, {"method": "PET-OMat (a learned potential that was trained on PBE), at its own relaxed structure and not DFT's", "program": "UPET 0.3.1; MACE 0.3.16; ASE 3.30", "calculation": "a look by learned potentials", "values": {"volume": 13.43}, "vCPU_hours": 0.3, "longest_run": "The learned potentials MACE-MPA-0, PET-MAD, PET-OMat and PET-OMATPES, relaxation in each (12 atoms): 30 s on 4 vCPUs (AMD EPYC)", "time_is_shared_with": ["PET-OMATPES", "MACE-MPA-0"]}, {"method": "PET-OMATPES (a learned potential that was trained on r²SCAN), at its own relaxed structure and not DFT's", "program": "UPET 0.3.1; MACE 0.3.16; ASE 3.30", "calculation": "a look by learned potentials", "values": {"volume": 13.26}, "vCPU_hours": 0.3, "longest_run": "The learned potentials MACE-MPA-0, PET-MAD, PET-OMat and PET-OMATPES, relaxation in each (12 atoms): 30 s on 4 vCPUs (AMD EPYC)", "time_is_shared_with": ["PET-OMat", "MACE-MPA-0"]}], "the local density approximation": [{"method": "LDA", "program": "our DFT code", "values": {"volume": 12.6, "a": 5.863}, "magnetic_order": "antiferromagnetic", "vCPU_hours": 0.26, "longest_run": "Our DFT code, LDA single point (16 atoms, 216 k-points, spin-polarised, light settings): 31 s on 4 vCPUs (Intel Xeon)"}], "GGAs": [{"method": "AM05", "program": "VASP 6.6.1", "values": {"volume": 12.87, "a": 5.905}, "magnetic_order": "antiferromagnetic"}, {"method": "BLYP", "program": "our DFT code", "values": {"volume": 14.05, "a": 6.08}, "magnetic_order": "antiferromagnetic", "vCPU_hours": 0.31, "longest_run": "Our DFT code, BLYP relaxation (4 atoms, 16×16×16 k-mesh, spin-polarised, 4 steps): 45 s on 4 vCPUs (Intel Xeon)"}, {"method": "PBE", "program": "VASP 6.6.1", "values": {"volume": 13.42, "a": 5.987}, "magnetic_order": "antiferromagnetic"}, {"method": "PBE", "program": "our DFT code", "values": {"volume": 13.41, "a": 5.987}, "magnetic_order": "antiferromagnetic", "vCPU_hours": 0.31, "longest_run": "Our DFT code, PBE single point (16 atoms, 216 k-points, spin-polarised, light settings): 46 s on 4 vCPUs (Intel Xeon)"}, {"method": "PBEsol", "program": "our DFT code", "values": {"volume": 12.91, "a": 5.912}, "magnetic_order": "antiferromagnetic", "vCPU_hours": 0.28, "longest_run": "Our DFT code, PBEsol single point (16 atoms, 216 k-points, spin-polarised, light settings): 34 s on 4 vCPUs (Intel Xeon)"}, {"method": "PBEsol", "program": "VASP 6.6.1", "values": {"volume": 12.93, "a": 5.914}, "magnetic_order": "antiferromagnetic"}, {"method": "revPBE", "program": "our DFT code", "values": {"volume": 13.62, "a": 6.017}, "magnetic_order": "antiferromagnetic", "vCPU_hours": 0.23, "longest_run": "Our DFT code, revPBE single point (8 atoms, 864 k-points, spin-polarised): 35 s on 4 vCPUs (Intel Xeon)"}, {"method": "RPBE", "program": "our DFT code", "values": {"volume": 13.7, "a": 6.029}, "magnetic_order": "antiferromagnetic", "vCPU_hours": 0.26, "longest_run": "Our DFT code, RPBE single point (8 atoms, 864 k-points, spin-polarised): 35 s on 4 vCPUs (Intel Xeon)"}], "GGAs with dispersion forces": [{"method": "BEEF-vdW", "program": "VASP 6.6.1", "values": {"volume": 13.6, "a": 6.014}, "magnetic_order": "antiferromagnetic"}, {"method": "optB86b-vdW", "program": "VASP 6.6.1", "values": {"volume": 13.17, "a": 5.951}, "magnetic_order": "antiferromagnetic"}, {"method": "optB88-vdW", "program": "VASP 6.6.1", "values": {"volume": 13.41, "a": 5.987}, "magnetic_order": "antiferromagnetic"}, {"method": "PBE+D3", "program": "our DFT code", "values": {"volume": 13.05, "a": 5.933}, "magnetic_order": "antiferromagnetic", "vCPU_hours": 0.2, "longest_run": "Our DFT code, PBE+D3 single point (8 atoms, 432 k-points, spin-polarised, light settings): 21 s on 4 vCPUs (Intel Xeon)"}, {"method": "rev-vdW-DF2", "program": "VASP 6.6.1", "values": {"volume": 13.2, "a": 5.956}, "magnetic_order": "antiferromagnetic"}, {"method": "revPBE+D3", "program": "our DFT code", "values": {"volume": 12.92, "a": 5.913}, "magnetic_order": "antiferromagnetic", "vCPU_hours": 0.23, "longest_run": "Our DFT code, revPBE+D3 single point (8 atoms, 864 k-points, spin-polarised): 29 s on 4 vCPUs (Intel Xeon)"}, {"method": "rVV10", "program": "VASP 6.6.1", "values": {"volume": 13.67, "a": 6.025}, "magnetic_order": "antiferromagnetic"}, {"method": "vdW-DF-cx", "program": "VASP 6.6.1", "values": {"volume": 13.01, "a": 5.927}, "magnetic_order": "antiferromagnetic"}, {"method": "vdW-DF2", "program": "VASP 6.6.1", "values": {"volume": 14.43, "a": 6.135}, "magnetic_order": "antiferromagnetic"}, {"method": "vdW-DF3-opt2", "program": "VASP 6.6.1", "values": {"volume": 13.16, "a": 5.949}, "magnetic_order": "antiferromagnetic"}], "meta-GGAs": [{"method": "LAK", "program": "VASP 6.6.1", "values": {"volume": 13.91, "a": 6.06}, "magnetic_order": "antiferromagnetic"}, {"method": "MS2", "program": "VASP 6.6.1", "notes": ["In our tests on magnetic metals, MS2's runs in VASP on one structure settled in states up to 0.17 eV per atom apart."], "values": {"volume": 12.92, "a": 5.913}, "magnetic_order": "antiferromagnetic"}, {"method": "OFR2", "program": "VASP 6.6.1", "values": {"volume": 12.96, "a": 5.919}, "magnetic_order": "antiferromagnetic"}, {"method": "revTPSS", "program": "VASP 6.6.1", "values": {"volume": 12.96, "a": 5.918}, "magnetic_order": "antiferromagnetic"}, {"method": "r²SCAN", "program": "our DFT code", "values": {"volume": 13.22, "a": 5.958}, "magnetic_order": "antiferromagnetic", "vCPU_hours": 0.32, "longest_run": "Our DFT code, r²SCAN single point (16 atoms, 216 k-points, spin-polarised, light settings): 40 s on 4 vCPUs (Intel Xeon)"}, {"method": "r²SCAN", "program": "VASP 6.6.1", "values": {"volume": 13.23, "a": 5.96}, "magnetic_order": "antiferromagnetic"}, {"method": "r²SCAN", "program": "ABINIT 10.8.3", "values": {"volume": 13.29, "a": 5.969}, "magnetic_order": "antiferromagnetic"}, {"method": "r²SCAN+D3", "program": "our DFT code", "values": {"volume": 13.06, "a": 5.934}, "magnetic_order": "antiferromagnetic", "vCPU_hours": 0.28, "longest_run": "Our DFT code, r²SCAN+D3 single point (8 atoms, 432 k-points, spin-polarised, light settings): 38 s on 4 vCPUs (Intel Xeon)"}, {"method": "r²SCAN+D4", "program": "our DFT code", "values": {"volume": 13.12, "a": 5.944}, "magnetic_order": "antiferromagnetic", "vCPU_hours": 0.33, "longest_run": "Our DFT code, r²SCAN+D4 single point (16 atoms, 216 k-points, spin-polarised, light settings): 57 s on 4 vCPUs (Intel Xeon)"}, {"method": "r²SCAN+rVV10", "program": "our DFT code", "values": {"volume": 13.1, "a": 5.94}, "magnetic_order": "antiferromagnetic", "vCPU_hours": 0.34, "longest_run": "Our DFT code, r²SCAN+rVV10 single point (8 atoms, 432 k-points, spin-polarised, light settings): 38 s on 4 vCPUs (Intel Xeon)"}, {"method": "SCAN", "program": "VASP 6.6.1", "values": {"volume": 13.02, "a": 5.928}, "magnetic_order": "antiferromagnetic"}], "hybrid functionals": [{"method": "B3LYP", "program": "our DFT code", "values": {"volume": 13.85, "a": 6.051}, "magnetic_order": "antiferromagnetic, undecided", "vCPU_hours": 7.3, "longest_run": "Our DFT code, B3LYP relaxation (8 atoms, 256 k-points, spin-polarised, 5 steps): 10 min on 16 vCPUs (AMD EPYC)"}, {"method": "HSE06", "program": "our DFT code", "values": {"volume": 13.38, "a": 5.983}, "magnetic_order": "antiferromagnetic, undecided", "vCPU_hours": 4.5, "longest_run": "Our DFT code, HSE06 relaxation (8 atoms, 256 k-points, spin-polarised, 4 steps): 5.6 min on 16 vCPUs (AMD EPYC)"}, {"method": "HSE06+D3", "program": "our DFT code", "values": {"volume": 12.89, "a": 5.908}, "magnetic_order": "antiferromagnetic, undecided", "vCPU_hours": 4.0, "longest_run": "Our DFT code, HSE06+D3 relaxation (8 atoms, 256 k-points, spin-polarised, 4 steps): 5.7 min on 16 vCPUs (AMD EPYC)"}, {"method": "HSEsol", "program": "our DFT code", "values": {"volume": 13.01, "a": 5.926}, "magnetic_order": "antiferromagnetic, undecided", "vCPU_hours": 6.0, "longest_run": "Our DFT code, HSEsol relaxation (8 atoms, 256 k-points, spin-polarised, 4 steps): 11 min on 16 vCPUs (Intel Xeon)"}, {"method": "PBE0", "program": "our DFT code", "values": {"volume": 13.36, "a": 5.979}, "magnetic_order": "antiferromagnetic, undecided", "vCPU_hours": 11, "longest_run": "Our DFT code, PBE0 single point (8 atoms, 256 k-points, spin-polarised): 16 min on 16 vCPUs (Intel Xeon)"}, {"method": "r²SCAN0", "program": "our DFT code", "values": {"volume": 13.34, "a": 5.977}, "magnetic_order": "antiferromagnetic, undecided", "vCPU_hours": 13, "longest_run": "Our DFT code, r²SCAN0 relaxation (8 atoms, 256 k-points, spin-polarised, 4 steps): 23 min on 16 vCPUs (Intel Xeon)"}, {"method": "r²SCANh", "program": "our DFT code", "values": {"volume": 13.25, "a": 5.962}, "magnetic_order": "antiferromagnetic, undecided", "vCPU_hours": 5.7, "longest_run": "Our DFT code, r²SCANh single point (8 atoms, 256 k-points, spin-polarised): 7.6 min on 16 vCPUs (Intel Xeon)"}]}, "without_a_value": [{"methods": ["PBE+U in our DFT code"], "why": "Our set-up doesn't run it: PBE+U's Hubbard U and elements' energies were fitted to oxides, and don't hold in an alloy."}, {"methods": ["r²SCAN-L in VASP"], "why": "Our set-up doesn't run it."}]}